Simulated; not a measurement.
{"formula": "ZrSnF6", "space_group": "P2/c", "property": "point defect", "of": {"defect": "interstitial Sn"}, "method": {"name": "DD-RSH-CAM supercell at one k-point, with the atoms held where r²SCAN+rVV10 left them after a search in PBEsol, and corrected for its size", "program": "VASP 6.6.1, with our DFT code for the band gap and the permittivities, and pydefect 0.10.1 for the correction"}, "notes": ["Charges from +4 to −2 were calculated, in a supercell of 96 atoms whose images lie 10.3 Å apart. There, at one mean-value k-point, away from Γ, VASP relaxed 26 defect structures with PBEsol, and then, with r²SCAN+rVV10, the best at each charge that the defect held. A relaxation stops, often at its first step in the second functional, once it is predicted to gain under 4 meV more in the first or 8 meV in the second, and that gain is counted. One that runs out of steps may have up to 50 meV left. The size correction (after Kumagai and Oba) uses a static permittivity of 10 to 26 by axis.", "Each charge's spin was chosen at a k-point that splits degenerate levels, and in PBEsol unless another came close there, so a higher one may be the true one. Only its likeliest places were calculated, so a lower one may have been missed. Only the nearest neighbours are listed, so longer bonds may be left out.", "The remaining notes are on the crystal's structure and ground state.", "The gap of a halide in r²SCAN+rVV10 is typically 25 to 35% too narrow, by our tests."], "caution": "Some of these results are doubtful; see the notes after them.", "values": {"host_band_gap_eV": 6.57, "stable_charges": [4, 2, 0, -1, -2], "transition_levels": [{"charges": "+4/+2", "above_valence_band_eV": 2.22, "below_conduction_band_eV": 4.35}, {"charges": "+2/0", "above_valence_band_eV": 3.63, "below_conduction_band_eV": 2.95}, {"charges": "0/-1", "above_valence_band_eV": 4.87, "below_conduction_band_eV": 1.7}, {"charges": "-1/-2", "above_valence_band_eV": 5.14, "below_conduction_band_eV": 1.43}]}, "structure": {"cell": {"a": 6.614, "b": 5.128, "c": 7.319, "beta": 120.01}, "sites": [["Zr", "2e", 0, 0.02, 0.25], ["Sn", "2f", 0.5, 0.5294, 0.25], ["F", "4g", 0.1074, 0.1955, 0.0262], ["F", "4g", 0.2351, 0.3075, 0.4157], ["F", "4g", 0.3083, 0.1689, 0.8099]], "relaxed_in": "r²SCAN+rVV10", "starting_structure": "a measured one from the Crystallography Open Database"}, "ground_state": {"method": "r²SCAN+rVV10", "program": "our DFT code", "energy_above_hull_meV_per_atom": 0, "magnetic_order": "none"}, "notes_on_the_results": {"notes": ["VASP then ran DD-RSH-CAM on seven of the defect's structures and on the perfect cell, with the atoms held. Those are the states that were stable in r²SCAN or might become so, and the hybrid hasn't tested any other charge. The valence-band top is the perfect cell's highest level, moved by r²SCAN's step from its k-point to the true top, and the gap of 6.6 eV is DD-RSH-CAM's by our DFT code. These values leave out spin–orbit coupling, which narrows the ground state's gap by 0.04 eV. DD-RSH-CAM's share of exact exchange falls from 100% at short range to 32% at long range, which is the inverse of the crystal's electronic permittivity, and is half way between at 0.4 Å. Where a band edge is made of d levels whose shell isn't full, DD-RSH-CAM's gap can be far too wide: by 1 to 3 eV in the monoxides from MnO to NiO (Liu et al., 2020, J. Phys.: Condens. Matter 32, 015502). In our tests it is 0.7 eV too wide in TiO₂, whose shell is empty, and in LiCoO₂, whose cobalt has no moment, it is 6.5 eV where HSE06 gives 4.2.", "As the Fermi level rises through the gap, the defect's charge goes from +4 to +2, then 0, then −1, then −2. (+4/+2) lies 2.22 eV above the valence-band top and 4.35 eV below the conduction-band bottom. It takes more than one electron at once (negative U), and there the charge +3 lies 0.34 eV higher. (+2/0) lies 3.63 eV above the valence-band top and 2.95 eV below the conduction-band bottom. It takes more than one electron at once (negative U), and there the charge +1 lies 0.15 eV higher. (0/−1) lies 4.87 eV above the valence-band top and 1.70 eV below the conduction-band bottom. (−1/−2) lies 5.14 eV above the valence-band top and 1.43 eV below the conduction-band bottom.", "Counting from the valence-band top, the study from r²SCAN+rVV10's energies, in HSE06's gap of 5.0 eV, has (+4/+2) at 1.28 eV; (+2/0) at 2.94 eV; (0/−1) at 3.90 eV; (−1/−2) at 3.98 eV. That puts (+4/+2) 3.74 eV, (+2/0) 2.09 eV, (0/−1) 1.12 eV and (−1/−2) 1.05 eV below HSE06's conduction-band bottom.", "At a charge of +2, it has 6 F at 2.17 to 2.58 Å, and one Sn atom has moved 1.1 Å away from it. At a charge of 0, it has 6 F at 2.35 to 2.79 Å, and one Sn atom has moved 1.4 Å away from it. At a charge of +4, it has 7 F at 2.03 to 2.34 Å, and one Sn atom has moved 0.8 Å away from it. At a charge of −1, with one unpaired electron and 77% of the atoms' spin on three Sn, it has 6 F at 2.36 to 2.78 Å, and one Sn atom has moved 1.3 Å away from it. At a charge of −2, it has 8 F at 2.37 to 2.75 Å, and one Sn atom has moved 1.4 Å away from it.", "At a charge of +4, DD-RSH-CAM leaves a force of 0.9 eV/Å, net of any in the perfect cell, on an atom, so that state might gain up to some tenths of an eV by relaxing.", "At a charge of +4 and −2 at least one starting structure didn't settle, or rearranged the whole cell, and is left out.", "In the study in r²SCAN, the last hole at a charge of +4 is bound hardly more deeply, if at all, than one that traps itself in the perfect crystal, which gains 1.16 eV with its self-interaction avoided. So it may belong or pass to the host, and that charge may not be stable. In the study in r²SCAN, the last electron at a charge of −1 and −2 is bound hardly more deeply, if at all, than one that traps itself in the perfect crystal, which gains 1.06 eV with its self-interaction avoided. So it may belong or pass to the host, and those charges may not be stable.", "The remaining notes are on the crystal's structure and ground state.", "Only estimates put some other structures of this formula higher, so one may still be lower. They rest partly on a stored DFT result in our DFT code's r²SCAN, shifted by a fit to the scale of our DFT code's r²SCAN+rVV10, and partly on a structure that a learned potential relaxed, and DFT didn't."], "on_the_method": {"known_error": "This sort of defect wasn't checked systematically, but donors' levels deeper than 0.1 eV were 0.4 eV from measured ones on average, and anion vacancies' 0.2 eV."}}, "run_times": {"this_property": ["Our DFT code, r²SCAN DFPT permittivity and Born charges with their ground state (16 atoms, 48 k-points, further k-points of its own for the field's response): 11 s on 16 vCPUs (AMD EPYC).", "Our DFT code, RPA@r²SCAN dielectric matrix at one q-point with its ground state (16 atoms, 4 k-points, 897 empty bands, 150 eV screening cutoff): 22 s on 16 vCPUs (AMD EPYC).", "Our DFT code, DD-RSH-CAM single point (16 atoms, 30 k-points): 46 s on 16 vCPUs (AMD EPYC).", "Our DFT code, DD-RSH-CAM's screened stand-in single point with band energies (16 atoms, 30 k-points, bands at 2 k-points): 61 s on 16 vCPUs (AMD EPYC).", "Our DFT code, r²SCAN single point (16 atoms, 48 k-points): 8 s on 4 vCPUs (AMD EPYC).", "Our DFT code, r²SCAN single point (16 atoms, 180 k-points): 6 s on 16 vCPUs (AMD EPYC).", "Our DFT code, r²SCAN single point with band energies (16 atoms, 48 k-points, bands at 103 k-points): 12 s on 16 vCPUs (Intel Xeon).", "Our DFT code, r²SCAN single point with band energies, 2 runs (16 atoms, 48 k-points): 11 s (bands at 18 k-points) and 12 s (bands at 33 k-points) on 4 vCPUs (AMD EPYC).", "Our DFT code, HSE06 single point with band energies (16 atoms, 30 k-points, bands at 2 k-points): 53 s on 16 vCPUs (AMD EPYC).", "Our DFT code, r²SCAN single point with band energies (16 atoms, 96 k-points, bands at 4 k-points): 9 s on 4 vCPUs (AMD EPYC).", "Our DFT code, r²SCAN DFPT Γ-point phonons, permittivity and Born charges with their ground state (16 atoms, 48 k-points, further k-points of its own for the field's response): 30 s on 16 vCPUs (AMD EPYC).", "pydefect, finite-size charge corrections, 36 runs: 2 s each on 4 vCPUs, summing to 72 s.", "Its runs, timed or not, include those on the perfect crystal, and the semilocal search for the defect's structures."]}}